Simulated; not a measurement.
{"formula": "KTl2OsCl8", "space_group": "P2/m", "property": "effective masses", "method": {"name": "r²SCAN+rVV10 without spin–orbit coupling or phonons, as the bare bands' conductivity masses, averaged over each edge's carriers at 300 K", "program": "The DFT code and BoltzTraP2 26.3.1"}, "notes": ["A carrier's mass is the harmonic mean over directions.", "The distance to the next band is the least at one k-point, among the states within 0.1 eV of the edge.", "Spin–orbit coupling on its heavy atoms can change the masses markedly.", "The moments are held in their order, which a real crystal may have lost at 300 K. Another order, even of nearly the same energy, can halve or double a heavy mass.", "The remaining notes are on the crystal's structure and ground state.", "The ground state's two gaps alone don't show whether spin–orbit coupling has inverted the bands.", "Without a U, the gap in r²SCAN+rVV10 of a compound with moments on an open d shell can be several times too narrow.", "The magnetic orders were compared without spin–orbit coupling, which is strong on Os, and can change which is lowest.", "r²SCAN+rVV10 can choose the wrong magnetic order, or give one to a crystal that really has none."], "caution": "Some of these results are doubtful; see the notes after them.", "values": {"electron_mass_mₑ": 5.6, "electron_masses_by_direction_mₑ": {"along [101]": 2.2, "at 15° from [10−1]": 17, "along b": 30}, "electron_density_of_states_mass_mₑ": 4.5, "effective_density_of_conduction_states_at_300_K_per_cm3": 2.4e+20, "distance_to_the_next_conduction_band_of_its_spin_eV": 0.06, "hole_mass_mₑ": 1.2, "hole_masses_by_direction_mₑ": {"at 8° from c": 0.61, "along b": 2.3, "at 8° from the normal to the bc plane": 2.7}, "hole_density_of_states_mass_mₑ": 2.1, "effective_density_of_valence_states_at_300_K_per_cm3": 7.6e+19, "distance_to_the_next_valence_band_of_its_spin_eV": 0.0}, "structure": {"cell": {"a": 5.707, "b": 8.965, "c": 7.44, "beta": 114.78}, "sites": [["K", "1a", 0, 0, 0], ["Tl", "2k", 0, 0.2413, 0.5], ["Os", "1b", 0, 0.5, 0], ["Cl", "2m", 0.3165, 0, 0.7323], ["Cl", "2n", 0.2295, 0.5, 0.8106], ["Cl", "4o", 0.2647, 0.3157, 0.2051]], "relaxed_in": "r²SCAN+rVV10", "starting_structure": "a calculated one from the Alexandria database"}, "ground_state": {"method": "r²SCAN+rVV10", "program": "dft", "energy_above_hull_meV_per_atom": 91, "magnetic_order": "antiferromagnetic"}, "notes_on_the_results": {"notes": ["The gap of these bands, 0.27 eV, is well under HSE06's, 0.70, so their edges may be other states than the real ones, or have other shapes.", "The magnetic cell is twice as large as the crystal's primitive cell. That folds the bands, so the next band can be the same one, brought from another wavevector.", "The remaining notes are on the crystal's structure and ground state.", "The crystal's strongest bonds, judged by their lengths, formed layers before its relaxation, and now form a three-dimensional network."], "on_the_method": {"known_error": "We have no test on magnets or on bands as narrow as its electrons', whose masses depend strongly on the functional, and whose real carriers often hop as small polarons."}}, "run_times": {"this_property": ["r²SCAN+rVV10 single point with band energies, 6 runs (24 atoms, 75 k-points, spin-polarised): from 28 s (bands at 9 k-points) to 3.0 min (bands at 320 k-points) on 16 vCPUs (Intel Xeon), summing to 12 min.", "BoltzTraP2, band interpolation and Boltzmann transport (24 atoms, 12 bands, 461 irreducible k-points): 14 s on 4 vCPUs (AMD EPYC).", "Together these used 3.3 vCPU-hours."]}}